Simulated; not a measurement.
{"formula": "YMn4B", "space_group": "P6/mmm", "property": "orbital make-up of the electronic states", "method": {"name": "r²SCAN, with Löwdin's projections of the states", "program": "our DFT code", "known_error": "In our tests on 61 crystals, our DFT code and VASP agreed within 0.05 eV on a centre and 1 point on a share nine times in ten, but another choice of orbitals often changes a share by 10 to 60% of itself, and typically moves a centre by 0.1 eV, or by 0.3 for an early metal's d and 0.7 for a metal's p."}, "notes": ["Our DFT code projects the states on free atoms' orbitals, made orthogonal by Löwdin's method, and our own script averages over energy, so counts and shares are approximate.", "A shell's centre is the mean energy of the middle 80% of its filled states, over all its element's atoms, and its marks are the means around their 10% and 90% points. Its count includes its share of the bonds, so a formally empty shell has one too.", "Energies are from the Fermi level, and states are counted down to −12 eV, or −17 for Y 4d and B 2p. A shell may have gaps between its marks, so its centre is a mean and needn't be a level. Weight in a distant band can pull a mark far out, and the centre too.", "Densities of states are of both spins, and are converged to about 5%, except beside narrow peaks and in dips. Those at the Fermi level are averaged over about 0.1 eV, so beside a steep edge they take in its tail.", "The rest of the states lies in shells that aren't named, such as most elements' outer s, or in no orbital, as between the atoms. Most metals' empty p shells aren't projected on, so their neighbours' counts and shares take in part of that weight.", "The d shell of Y is wide enough to take in part of the neighbours' states, so its weight in the filled states and at the Fermi level can be too high.", "The remaining notes are on the crystal's structure and ground state.", "r²SCAN can give a metal moments that are too large, or that the real one lacks, and can choose the wrong order.", "r²SCAN's large moments on Mn made several metals' volumes over 5% too large in our tests."], "structure": {"cell": {"a": 5.316, "c": 7.171}, "sites": [["Y", "1a", 0, 0, 0], ["Y", "1b", 0, 0, 0.5], ["Mn", "2c", "1/3", "2/3", 0], ["Mn", "6i", 0.5, 0, 0.2929], ["B", "2d", "1/3", "2/3", 0.5]], "relaxed_in": "r²SCAN", "starting_structure": "a calculated one from the Alexandria database"}, "values": {"filled_shells": {"Y 4d": {"electrons_per_atom": 2.2, "centre_eV": -2.19, "lower_mark_eV": -5.2, "upper_mark_eV": -0.4}, "Mn 3d": {"electrons_per_atom": 5.7, "centre_eV": -2.72, "lower_mark_eV": -4.3, "upper_mark_eV": -0.8}, "B 2p": {"electrons_per_atom": 2.8, "centre_eV": -3.47, "lower_mark_eV": -5.5, "upper_mark_eV": -1.2}}, "states_at_the_fermi_level_per_eV_per_atom": 0.83, "mean_states_per_eV_per_atom_in_ranges_from_the_fermi_level": {"−1.5 to 0 eV": 0.68, "−0.3 to 0 eV": 0.87, "0 to 0.3 eV": 0.71, "0 to 1.5 eV": 0.85}, "shares_at_the_fermi_level_percent": {"Mn 3d": 73, "Y 4d": 12, "B 2p": 4, "the rest": 12}, "states_at_the_fermi_level_per_eV_per_atom_of_its_element": {"Y 4d": 0.6, "Mn 3d": 0.9, "B 2p": 0.19}}, "ground_state": {"method": "r²SCAN", "program": "our DFT code", "energy_above_hull_meV_per_atom": 79, "magnetic_order": "ferrimagnetic"}, "notes_on_the_results": {"notes": ["Within 1.5 eV of the Fermi level the density of states, per eV and atom and averaged over about 0.1 eV, is highest (1.08) at +0.90 eV. Within 1.5 eV of the Fermi level it is lowest (0.45) at −0.85 eV."]}, "run_times": {"this_property": ["Our DFT code, r²SCAN single point with density of states (12 atoms, 320 k-points, 1,764-point k-mesh for the density of states, spin-polarised): 37 s on 16 vCPUs (AMD EPYC)."]}}